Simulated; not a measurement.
{"formula": "Rb4SnSiS6", "space_group": "Cm", "property": "electric field gradients and quadrupole couplings", "method": {"name": "r²SCAN+rVV10", "program": "dft", "known_error": "In our tests on 74 crystals, 83 quadrupole couplings of various elements lay typically 10% from the measured ones, and within 25% four times in five, though small ones can be far off."}, "notes": ["The gradients are for atoms at rest. Vzz is the tensor's principal value of largest size. A coupling is the size of eQVzz/h, for the isotope's tabulated quadrupole moment Q (Stone, IAEA, INDC(NDS)-0833, 2021). A site's number counts its element's sites in the structure's order.", "Spin–orbit coupling is left out, which can move the gradients at and beside Sn. In our tests it moved some heavy elements' by next to nothing, and Bi's in Bi₂Se₃ by over half.", "The remaining notes are on the crystal's structure and ground state.", "The gap in r²SCAN+rVV10 is typically 20 to 30% too narrow, by our tests."], "caution": "Some of these results are doubtful; see the notes after them.", "values": {"sites": {"Rb1": {"Vzz_1e21_V_per_m2": 2.51, "asymmetry": 0.07, "Vzz_axis": "at 37° to its shortest bond (to S)", "isotope": "87Rb", "quadrupole_coupling_size_MHz": 8.1, "highest_NQR_line_MHz": 4.05}, "Rb2": {"Vzz_1e21_V_per_m2": 3.96, "asymmetry": 0.67, "Vzz_axis": "at 53° to its shortest bond (to S)", "isotope": "87Rb", "quadrupole_coupling_size_MHz": 12.8, "highest_NQR_line_MHz": 6.86}, "Rb3": {"Vzz_1e21_V_per_m2": 3.78, "asymmetry": 0.08, "Vzz_axis": "at 43° to its shortest bond (to S)", "isotope": "87Rb", "quadrupole_coupling_size_MHz": 12.2, "highest_NQR_line_MHz": 6.11}, "Rb4": {"Vzz_1e21_V_per_m2": 2.75, "asymmetry": 0.53, "Vzz_axis": "at 66° to its shortest bond (to S)", "isotope": "87Rb", "quadrupole_coupling_size_MHz": 8.87, "highest_NQR_line_MHz": 4.64}, "Sn": {"Vzz_1e21_V_per_m2": -13.8, "asymmetry": 0.91}, "Si": {"Vzz_1e21_V_per_m2": -3.71, "asymmetry": 0.74}, "S1": {"Vzz_1e21_V_per_m2": 11.6, "asymmetry": 0.16, "isotope": "33S", "quadrupole_coupling_size_MHz": 19.4, "highest_NQR_line_MHz": 9.76}, "S2": {"Vzz_1e21_V_per_m2": 11.9, "asymmetry": 0.11, "isotope": "33S", "quadrupole_coupling_size_MHz": 20.0, "highest_NQR_line_MHz": 10.0}, "S3": {"Vzz_1e21_V_per_m2": 16.5, "asymmetry": 0.11, "isotope": "33S", "quadrupole_coupling_size_MHz": 27.8, "highest_NQR_line_MHz": 13.9}, "S4": {"Vzz_1e21_V_per_m2": 15.9, "asymmetry": 0.18, "isotope": "33S", "quadrupole_coupling_size_MHz": 26.7, "highest_NQR_line_MHz": 13.4}, "S5": {"Vzz_1e21_V_per_m2": -12.3, "asymmetry": 0.59, "isotope": "33S", "quadrupole_coupling_size_MHz": 20.6, "highest_NQR_line_MHz": 10.9}}}, "structure": {"cell": {"a": 13.511, "b": 6.888, "c": 9.667, "beta": 124.96}, "sites": [["Rb", "2a", 0, 0, 0], ["Rb", "2a", 0.1645, 0, 0.729], ["Rb", "2a", 0.3907, 0, 0.5476], ["Rb", "2a", 0.77, 0, 0.1758], ["Sn", "2a", 0.6974, 0, 0.5484], ["Si", "2a", 0.4544, 0, 0.1757], ["S", "2a", 0.2855, 0, 0.135], ["S", "2a", 0.4619, 0, 0.9668], ["S", "2a", 0.6924, 0, 0.7853], ["S", "2a", 0.8842, 0, 0.5864], ["S", "4b", 0.0605, 0.253, 0.3433]], "relaxed_in": "r²SCAN+rVV10", "starting_structure": "a calculated one from the Open Quantum Materials Database"}, "ground_state": {"method": "r²SCAN+rVV10", "program": "dft", "energy_above_hull_meV_per_atom": 7, "magnetic_order": "none"}, "notes_on_the_results": {"notes": ["Where the asymmetry is near 1, Vzz's sign and axis say little.", "The remaining notes are on the crystal's structure and ground state.", "The crystal's relaxation began in space group P1 with 12 atoms in the primitive cell, and ended within 0.03 Å of the higher symmetry of space group Cm."]}, "run_times": {"this_property": ["r²SCAN+rVV10 single point with electric field gradients (12 atoms, 120 k-points): 14 s on 16 vCPUs (AMD EPYC)."]}}